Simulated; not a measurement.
{"formula": "Tl3AgS2", "space_group": "C2/m", "property": "refractive index and optical absorption", "method": {"name": "r²SCAN+rVV10 by independent particles, moved to HSE06's gap, without excitons, local fields, phonons or spin–orbit coupling", "program": "dft", "known_error": "In our tests on 54 crystals with direct gaps over 1.2 eV, it missed the refractive index measured below the gap by 3% on average, while Abbe numbers were about a quarter too high, and absorption near the edge was often only half the measured."}, "notes": ["Local fields would lower the index and the absorption most for light polarised perpendicular to its layers. In our tests on four layered semiconductors, that index less the one within the layers was 0.2 to 0.6 too high, so a large birefringence may be half the real one, and a small one many times too small or of the wrong sign. If p, d or f levels of Tl form a band edge, spin–orbit coupling mixes them, which can shrink the spread between polarisations.", "The onsets share the error of HSE06's gap. In our tests on 80 compounds of Cu or Ag, HSE06 missed the measured gap by 0.35 eV on average, and was usually too narrow.", "Coordinates of k are in the reciprocal axes of the conventional cell.", "The remaining notes are on the crystal's structure and ground state.", "r²SCAN+rVV10 puts Cu's and Ag's filled d levels too high, so such a compound's gap is typically 0.6 to 1.1 eV too narrow, and can close."], "caution": "Some of these results are doubtful; see the notes after them.", "structure": {"cell": {"a": 16.779, "b": 4.042, "c": 11.495, "beta": 122.86}, "sites": [["Tl", "4i", 0.0513, 0, 0.2355], ["Tl", "4i", 0.233, 0, 0.6394], ["Tl", "4i", 0.3532, 0, -0.0058], ["Ag", "4i", 0.4249, 0, 0.3529], ["S", "4i", 0.1469, 0, 0.822], ["S", "4i", 0.3925, 0, 0.5512]], "relaxed_in": "r²SCAN+rVV10", "starting_structure": "a calculated one from the Alexandria database"}, "values": {"refractive_index_at_long_wavelengths": 3.16, "electronic_permittivity": 10.0, "refractive_index_at_589_nm": 3.96, "refractive_index_at_589_nm_by_polarisation": {"at 23° from a": 3.7, "along b": 3.78, "at 56° from c": 4.4}, "birefringence_at_long_wavelengths": 0.241, "birefringence_at_589_nm": 0.696, "abbe_number": null, "onset_of_direct_absorption_at_1_per_μm_eV": 1.67, "onset_above_band_gap_eV": 0.47, "onset_of_direct_absorption_at_10_per_μm_eV": 1.94, "direct_absorption_at_589_nm_per_μm": 13, "efficiency_of_an_ideal_solar_cell_0.5_μm_thick_by_direct_absorption_percent": 19.4}, "ground_state": {"method": "r²SCAN+rVV10", "program": "dft", "energy_above_hull_meV_per_atom": 38, "magnetic_order": "none"}, "notes_on_the_results": {"notes": ["Every transition is moved up by 0.32 eV, which makes the least direct gap 1.62 eV, as in HSE06. The band gap in HSE06 is 1.21 eV, and without phonons nothing is absorbed between the two.", "The transition across r²SCAN+rVV10's least direct gap, at a point near k = (0.38, 0, −0.27), is allowed: its Kane energy 2|p|²/m is 1.91 eV, as a mean over polarisations.", "Some polarisation reaches 1 per μm at 1.63 eV, and at 1.80 eV all of them do, a spread of 0.18 eV. The first polarisation lies at 20° from c and the last at 55° from c, 76° apart.", "Up to 9 eV, the mean ε₂, smoothed by 0.1 eV, has a peak of 14 at 3.1 eV.", "Light of 589 nm lies above the direct gap, so the index there is the real part of a complex one, which we haven't tested and which can change fast with the wavelength. The mean index doesn't rise from 656 nm to 486, where it is 3.96 and 3.88, so it has no Abbe number.", "Sunlight (AM1.5G) offers 39.6 mA/cm² above the band gap of 1.21 eV, of which a film 500 nm thick on a mirror, with no reflection at its front, absorbs 23.5 by direct transitions. With only the radiative loss of a perfect absorber with that gap, a film's efficiency would be 19.4%. With so indirect a gap a real film also absorbs with a phonon's help, as silicon does, and could be far more efficient.", "Spin–orbit coupling, which is left out, narrows the least direct gap by 0.11 eV, and may move the onsets by as much.", "The remaining notes are on the crystal's structure and ground state.", "Another structure of this formula, one built by analogy with a form of Tl₃AgTe₂, in space group P2_1/c, lies 15 meV per atom below the crystal."]}, "run_times": {"this_property": ["HSE06 single point with band energies (12 atoms, 54 k-points, bands at 9 k-points): 42 s on 16 vCPUs (Intel Xeon).", "HSE06 single point (12 atoms, 54 k-points): 35 s on 16 vCPUs (Intel Xeon).", "r²SCAN+rVV10 single point with independent-particle optics (12 atoms, 108 k-points, 129 bands, k·p interpolation between the k-points): 34 s on 16 vCPUs (Intel Xeon).", "r²SCAN+rVV10 single point with independent-particle optics (12 atoms, 108 k-points, 1 k-point for the optics, 19 empty bands): 19 s on 16 vCPUs (Intel Xeon).", "Together these used 35 vCPU-minutes."]}}